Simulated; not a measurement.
{"formula": "Rb2AgEuF6", "space_group": "P-1", "property": "Bader charges", "method": {"name": "r²SCAN, with Bader's analysis of the density", "program": "our DFT code", "known_error": "In our tests on over 100 crystals, our DFT code's and VASP's mean charges of an element differed by 0.01 e in the median, and by about 0.3 e at most, in perchlorates, where our DFT code's match a calculation with all the electrons."}, "notes": ["A Bader charge is not an oxidation state: in a salt it's usually smaller, and in an alloy it also counts how the atoms share the space.", "Our own script averages the atoms' charges, and gives any maximum of the density on a bond between two like atoms of a non-metal or metalloid to those atoms.", "The remaining notes are on the crystal's structure and ground state.", "r²SCAN puts Eu's filled 4f levels too high, which narrows the gap of a compound of divalent Eu or closes it, and its volume can be 5% too small. It also binds trivalent Eu too weakly, by about 0.6 eV for each Eu atom beyond its usual error, in our test against measurement.", "Beside the open 4f shell of trivalent Ce, Eu or Yb, the gap in r²SCAN usually opens at the 4f levels, and was 4 to 8 times too narrow in our tests on five oxides.", "r²SCAN can choose the wrong magnetic order, or give one to a crystal that really has none."], "caution": "The crystal's structure or ground state is in some doubt; see the notes after the results.", "values": {"mean_charges_e": {"Rb": 0.91, "Ag": 0.83, "Eu": 2.2, "F": -0.81}, "mean_basin_volumes_Å3": {"Rb": 26.5, "Ag": 19.1, "Eu": 15.2, "F": 16.8}}, "structure": {"cell": {"a": 6.357, "b": 6.366, "c": 6.378, "alpha": 61.39, "beta": 61, "gamma": 62.03}, "sites": [["Rb", "2i", 0.2553, 0.2381, 0.2421], ["Ag", "1a", 0, 0, 0], ["Eu", "1h", 0.5, 0.5, 0.5], ["F", "2i", 0.1795, 0.3417, 0.7663], ["F", "2i", 0.3047, 0.8004, 0.6788], ["F", "2i", 0.3057, 0.7653, 0.2141]], "relaxed_in": "r²SCAN", "starting_structure": "a calculated one, made by putting other elements into a structure from the Materials Project or the Crystallography Open Database and relaxing it with the learned potential PET-OMat"}, "ground_state": {"method": "r²SCAN", "program": "our DFT code", "energy_above_hull_meV_per_atom": 52, "magnetic_order": "ferromagnetic", "kind_of_order_is_decided_in_this_method": false}, "notes_on_the_results": {"notes": ["The remaining notes are on the crystal's structure and ground state.", "The crystal's relaxation began in space group I4/m with 10 atoms in the primitive cell, and didn't keep that symmetry.", "Its Eu has a moment of about 6 μB, which marks it as trivalent, or nearly so. The real trivalent ion has no moment in its ground state, since its orbital moment, which is left out here, cancels its spin. r²SCAN also puts its one empty majority-spin 4f level at or just above the Fermi level, which closes any real gap or makes it far too narrow.", "The magnetic order is undecided, since the lowest states are too close to rank with confidence.", "The gap depends on the order: in r²SCAN and on the same k-points, another state, with opposed spins and no net moment, has a gap that is 0.12 eV wider."]}, "run_times": {"this_property": ["Our DFT code, r²SCAN single point with Bader charges (20 atoms, 108 k-points, spin-polarised): 2.5 min on 16 vCPUs (Intel Xeon)."]}}